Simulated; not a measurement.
{"formula": "C15H16N2O4S", "space_group": "P-1", "property": "relaxed structure and formation energy", "method": {"name": "r²SCAN+rVV10", "program": "dft", "known_error": "On molecular and organic crystals with hydrogen in our tests, none with a Hubbard U, it put 14 formation energies 0.1 eV per atom below their measured enthalpies, and made volumes 5% too small, on average. Its competing phases and elements may have used any of our builds. Put on one zero, their energies agreed within 0.13 meV per atom in nine of ten, but about one magnetic run in fifty ended in another state."}, "notes": ["The hull is built from a list of measured and predicted phases of these elements, in the same method. Most of those were relaxed by a learned potential and then loosely by DFT, which in a few left the potential's cell as it was.", "The formation energy leaves out zero-point energy, which matters with so much hydrogen, and in our tests those of compounds rich in N–H bonds lay 0.06 to 0.19 eV per atom below their measured enthalpies.", "The cohesive energy is relative to free atoms, and not to free molecules.", "An organic compound can lie far above the hull and still keep, since its bonds change only over high barriers.", "The groups are judged by their atoms' distances, and leave out bonds to metals.", "A label such as C1 counts that element's sites, in the structure's order.", "The formation energy is relative to graphite, H₂ molecules, O₂ molecules, N₂ molecules and orthorhombic S₈.", "Our list of phases has no other structure of this formula, so none was compared.", "In a crystal of molecules, the gap in r²SCAN+rVV10 was typically 35 to 45% narrower than by G₀W₀ in our tests."], "structure": {"cell": {"a": 8.862, "b": 9.368, "c": 9.834, "alpha": 69.36, "beta": 72.02, "gamma": 81.61}, "sites": [["C", "2i", 0.032, 0.3427, 0.3518], ["C", "2i", 0.0659, 0.6601, 0.7483], ["C", "2i", 0.0865, 0.6264, 0.2059], ["C", "2i", 0.1341, 0.1949, 0.3891], ["C", "2i", 0.1514, 0.4692, 0.2787], ["C", "2i", 0.1963, 0.0465, 0.2142], ["C", "2i", 0.2361, 0.2059, 0.4817], ["C", "2i", 0.2221, 0.0534, 0.0542], ["C", "2i", 0.2652, 0.348, 0.4826], ["C", "2i", 0.3008, 0.0748, 0.5703], ["C", "2i", 0.3214, 0.6813, 0.7602], ["C", "2i", 0.3226, 0.293, 0.1436], ["C", "2i", 0.3538, 0.3591, 0.5731], ["C", "2i", 0.3924, 0.0846, 0.6581], ["C", "2i", 0.4181, 0.2274, 0.6594], ["H", "2i", -0.0142, 0.6587, 0.288], ["H", "2i", 0.0462, 0.6431, 0.5434], ["H", "2i", 0.0503, 0.6286, 0.1088], ["H", "2i", 0.0606, 0.0968, 0.4507], ["H", "2i", 0.1293, 0.9871, 0.0567], ["H", "2i", 0.1781, 0.7087, 0.1689], ["H", "2i", 0.2177, 0.1693, -0.0229], ["H", "2i", 0.279, 0.9651, 0.5672], ["H", "2i", 0.2707, 0.7602, 0.8232], ["H", "2i", 0.3356, 0.5672, 0.8386], ["H", "2i", 0.3367, -0.0009, 0.0136], ["H", "2i", 0.367, 0.5105, 0.1048], ["H", "2i", 0.3714, 0.4711, 0.5729], ["H", "2i", 0.4343, 0.7195, 0.6784], ["H", "2i", 0.4433, 0.9822, 0.7258], ["H", "2i", 0.4887, 0.2364, 0.7283], ["O", "2i", 0.0124, 0.653, 0.8794], ["O", "2i", 0.1364, 0.9377, 0.3208], ["O", "2i", 0.2195, 0.6764, 0.6724], ["O", "2i", 0.2078, 0.4817, 0.3967], ["N", "2i", 0.2297, 0.1735, 0.2445], ["N", "2i", 0.2872, 0.4268, 0.1694], ["S", "2i", 0.4812, 0.2732, 0.0032]], "relaxed_in": "r²SCAN+rVV10", "before_relaxation": {"source": "a measured one from the Crystallography Open Database", "space_group": "P-1", "cell": {"a": 8.962, "b": 9.651, "c": 10.009, "alpha": 68.45, "beta": 71.46, "gamma": 81.52}, "sites": [["C", "2i", 0.0361, 0.3419, 0.3511], ["C", "2i", 0.0623, 0.6598, 0.7447], ["C", "2i", 0.0911, 0.6184, 0.2054], ["C", "2i", 0.1341, 0.1991, 0.3908], ["C", "2i", 0.1537, 0.4653, 0.2782], ["C", "2i", 0.2088, 0.0491, 0.2258], ["C", "2i", 0.2326, 0.2092, 0.4821], ["C", "2i", 0.2338, 0.0494, 0.0722], ["C", "2i", 0.2631, 0.3468, 0.4797], ["C", "2i", 0.2925, 0.0822, 0.5728], ["C", "2i", 0.3124, 0.6577, 0.7642], ["C", "2i", 0.3237, 0.2945, 0.1486], ["C", "2i", 0.3491, 0.3566, 0.5677], ["C", "2i", 0.3806, 0.0926, 0.6585], ["C", "2i", 0.4067, 0.2295, 0.6568], ["H", "2i", 0.0013, 0.6491, 0.28], ["H", "2i", 0.0372, 0.6492, 0.56], ["H", "2i", 0.0588, 0.6319, 0.12], ["H", "2i", 0.0612, 0.1227, 0.44], ["H", "2i", 0.1478, 0.994, 0.08], ["H", "2i", 0.1708, 0.6794, 0.2], ["H", "2i", 0.2209, 0.1593, 0], ["H", "2i", 0.2589, 0.983, 0.58], ["H", "2i", 0.2633, 0.7283, 0.82], ["H", "2i", 0.3226, 0.5569, 0.82], ["H", "2i", 0.3433, 0.004, 0.04], ["H", "2i", 0.3541, 0.4914, 0.12], ["H", "2i", 0.3678, 0.4536, 0.56], ["H", "2i", 0.4044, 0.7006, 0.7], ["H", "2i", 0.4289, 0.9869, 0.72], ["H", "2i", 0.4693, 0.2316, 0.72], ["O", "2i", 0.011, 0.6548, 0.8721], ["O", "2i", 0.158, 0.943, 0.3341], ["O", "2i", 0.2073, 0.6576, 0.6809], ["O", "2i", 0.2086, 0.477, 0.3925], ["N", "2i", 0.2318, 0.1785, 0.2498], ["N", "2i", 0.2877, 0.4241, 0.1701], ["S", "2i", 0.4815, 0.2751, 0.0124]]}}, "values": {"formation_energy_eV_per_atom": -0.243, "energy_above_hull_meV_per_atom": 203, "cohesive_energy_eV_per_atom": 4.9, "band_gap_eV": 3.36, "gap_is_direct": false, "least_direct_gap_eV": 3.39, "density_g_per_cm3": 1.47, "volume_Å3_per_atom": 9.55, "magnetic_order": "none", "covalent_groups_of_non_metals_per_formula_unit": {"C15H16N2O4S": 1}, "dimensions_of_bonding": 0, "is_polar": false, "nearest_neighbours_Å": {"H–N": 1.03, "C–H": 1.08, "C–O": 1.21, "C–N": 1.34, "C–C": 1.39, "C–S": 1.68}, "neighbours": {"C1": "1 H at 1.09 Å and 3 C (1 at 1.51 and 2 at 1.53 Å)", "C2": "2 O at 1.21 and 1.34 Å (124° apart) and 1 C at 1.51 Å", "C3 and C8": "3 H at 1.09 Å and 1 C at 1.50 to 1.51 Å", "C4": "1 H at 1.08 Å, 1 N at 1.48 Å and 2 C at 1.50 and 1.53 Å", "C5": "1 O at 1.44 Å, 1 N at 1.46 Å and 2 C at 1.51 and 1.53 Å", "C6": "1 O at 1.22 Å, 1 N at 1.41 Å and 1 C at 1.50 Å", "C7": "3 C (1 at 1.39, 1 at 1.40 and 1 at 1.50 Å)", "C9": "1 O at 1.37 Å and 2 C at 1.39 and 1.40 Å", "C10, C13, C14 and C15": "1 H at 1.08 to 1.09 Å and 2 C at 1.39 Å (C–C–C 119 to 121°)", "C11": "3 H at 1.09 Å and 1 O at 1.44 Å", "C12": "2 N at 1.34 and 1.38 Å (116° apart) and 1 S at 1.68 Å", "H1, H2, H3, H4, H5, H6, H7, H8, H9, H10, H11, H13, H14, H15 and H16": "1 C at 1.08 to 1.09 Å", "H12": "1 N at 1.03 Å, facing 1 S at 2.33 Å (N–H···S 167°)", "O1 and O2": "1 C at 1.21 to 1.22 Å", "O3 and O4": "2 C at 1.34 to 1.44 Å (115° apart)", "N1": "3 C (1 at 1.38, 1 at 1.41 and 1 at 1.48 Å)", "N2": "1 H at 1.03 Å and 2 C at 1.34 and 1.46 Å (C–N–C 129°)", "S": "1 C at 1.68 Å"}, "lowest_mixture_of_other_formulas": [{"formula": "C", "share_of_atoms": 0.395}, {"formula": "H2O", "space_group": "R-3", "share_of_atoms": 0.316, "formation_energy_eV_per_atom": -1.067, "structure_is_from": "the Materials Project"}, {"formula": "(NH4)2S", "space_group": "Fm-3m", "share_of_atoms": 0.289, "formation_energy_eV_per_atom": -0.377, "structure_is_from": "OQMD"}], "energy_above_that_mixture_meV_per_atom": 203}, "measured": ["Measured at an unlisted temperature: a = 8.962 Å, b = 9.651 Å, c = 10.009 Å, α = 68.45°, β = 71.46° and γ = 81.52° (Acta Crystallographica C, 1997; COD 2006619). The relaxed volume is 4.8% smaller. In the measured cell, the relaxed fractional coordinates put every atom but H within 0.29 Å of its measured place, and every H within 0.36 Å. A measured place of H is often rough, above all where it was found with X-rays, which hardly see H and put it too near the atom that it is bonded to. One C atom's 2 nearest O in the measured crystal lie at a mean of 1.22 Å, and in the relaxed one the same atoms lie at a mean of 1.27 Å. Either the calculation or the measurement may be at fault, since published coordinates are often much less sure than the cell."], "notes_on_the_results": {"notes": ["DFT reaches this structure both by itself and after a learned potential has taken the relaxation's first steps. No distortion of lower symmetry was looked for, except any that an order of spins or orbitals brings, so the crystal may be unstable against one.", "The strongest bonds, judged by their lengths, form separate C₁₅H₁₆O₄N₂S groups, and the shortest contact between those is H–H at 2.02 Å. Between atoms other than H it is O–O at 2.99 Å.", "No moments survive from a start with parallel spins.", "The band gap is indirect, from the zone-boundary point k = (0, 0, 0.5) to Γ. The least direct gap lies at a point near k = (0.27, 0.1, 0.43). Here k is in the reciprocal axes of the conventional cell."]}, "run_times": {"relaxation_and_ground_state": ["The learned potential PET-MAD, first guess at the structure, which DFT may not use (76 atoms): 49 s on 4 vCPUs (Intel Xeon).", "r²SCAN+rVV10 single point, 2 runs (76 atoms, 12 k-points, spin-polarised): 9 to 20 s each on 16 vCPUs.", "r²SCAN+rVV10 relaxation, 3 runs (76 atoms): from 25 s (8 k-points, 16 steps) to 43 s (12 k-points, 14 steps) on 16 vCPUs, summing to 99 s.", "r²SCAN+rVV10 single point with band energies, 2 runs (76 atoms, 18 k-points): 21 s (bands at 69 k-points) and 38 s (bands at 38 k-points) on 16 vCPUs.", "Together these used 53 vCPU-minutes."]}}